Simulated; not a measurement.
{"formula": "FeAl6", "space_group": "Cmcm", "property": "surface energy and work function", "of": {"face": "(1 1 0)", "termination": "Al, with 2 Al at 0.84 Å beneath it as cut"}, "method": {"name": "r²SCAN on a slab", "program": "dft", "known_error": "In our r²SCAN tests, work functions were 0.2 eV too low on average and up to 0.7 (37 faces of 16 crystals), and five elements' mean surface energies within 21% of measurement; compounds' are untested."}, "notes": ["The slab has no spin, so any moment that Fe would take up at the face is left out.", "The surface stress is rough: in our test on one face of a metal, it went from 0.8 to 1.9 N/m with the mesh and the thickness.", "The cut isn't flat, but goes round some atoms.", "The cut breaks 37.7 Al–Al (2.55 to 2.95 Å) and 4.7 Fe–Al (2.50 Å) bonds per nm², for the two new faces together.", "The slab is bare and stoichiometric. A learned potential (PET-OMat) chose its cut and starting positions, from which r²SCAN relaxed it. A reconstruction may have been missed, and no other thickness was tried.", "The remaining notes are on the crystal's structure and ground state.", "r²SCAN puts the magnetic metals Cr, Fe and Co too low in energy beside many of their compounds, so one that has been made can seem unstable, most of all where that element is among its competing phases."], "values": {"surface_energy_J_per_m2": 1.32, "work_function_eV": 4.49, "tensile_surface_stress_averaged_over_directions_N_per_m": 2.9, "outer_atoms_move_out_from_slab_middle_A": {"Al": -0.22}}, "structure": {"cell": {"a": 7.378, "b": 6.392, "c": 8.706}, "sites": [["Fe", "4c", 0, 0.0388, 0.25], ["Al", "8e", 0.1767, 0, 0], ["Al", "8f", 0, 0.353, 0.0988], ["Al", "8g", 0.1819, 0.7088, 0.25]], "relaxed_in": "r²SCAN", "starting_structure": "a calculated one from the Materials Project", "slab": {"atoms": 42, "thickness_A": 14.5, "surface_cell": {"a": 4.88, "b": 8.71, "gamma": 90.0}}}, "ground_state": {"method": "r²SCAN", "program": "dft", "energy_above_hull_meV_per_atom": 6, "magnetic_order": "none"}, "notes_on_the_results": {"notes": ["Another cut of this face gives 1.4 J/m²."]}, "run_times": {"this_property": ["The learned potential PET-OMat, first guess at the structure, which DFT may not use (14 atoms): 10 s on 4 vCPUs (AMD EPYC).", "The learned potential PET-OMat, screening and relaxations of candidate slabs, 3 runs (at most 112 atoms): from 48 s (1 face) to 5.3 min (12 faces) on 16 vCPUs (AMD EPYC), summing to 7.3 min.", "r²SCAN relaxation in a fixed cell, 6 runs (cell with vacuum): from 54 s (28 atoms, 64 k-points, 4 steps) to 5.5 min (56 atoms, 32 k-points, 5 steps) on 16 vCPUs, summing to 17 min.", "r²SCAN single point, 11 runs: from 11 s (14 atoms, 1,152 k-points) to 3.2 min (56 atoms, 72 k-points, cell with vacuum) on 16 vCPUs, summing to 11 min.", "Together these used 9.4 vCPU-hours.", "These runs were for 6 cuts of its faces together."]}}